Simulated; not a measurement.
{"formula": "Na3Li(SO4)2·6H2O", "space_group": "R3c", "property": "the elastic constants, and the bulk, shear and Young's moduli, in HSE06", "method": {"name": "small strains in HSE06, starting from the crystal as relaxed in HSE06", "program": "dft", "run_in": "HSE06", "as_run": ["The DFT code strained the relaxed crystal in HSE06. Its stresses are corrected for a coarse k-mesh by runs of r²SCAN."], "in_general": "The crystal is relaxed in HSE06, with D3 dispersion if its ground state is in HSE06+D3 or has layers, chains or molecules, and strained slightly along each independent direction, in its magnetic order. Each cell's atoms are relaxed on a coarse k-mesh, and r²SCAN's change of stress on a fine one corrects for that, except in magnetic, correlated or nearly gapless insulators. The moduli are Hill's means at 0 K. The DFT code relaxes the crystal and each strained cell's atoms, and gives the stresses. Our own scripts combine them and fit the constants."}, "notes": ["The DFT code strained the relaxed crystal in HSE06. Its stresses are corrected for a coarse k-mesh by runs of r²SCAN."], "structure": {"cell": {"a": 8.459, "c": 30.341}, "sites": [["Na", "18b", 0.0272, 0.2659, 0], ["Li", "6a", 0, 0, 0.2586], ["H", "18b", -0.0026, 0.3226, 0.8745], ["H", "18b", 0.041, 0.4369, 0.4576], ["H", "18b", 0.105, 0.3395, 0.4247], ["H", "18b", 0.1496, 0.4586, 0.2387], ["S", "6a", 0, 0, 0.1478], ["S", "6a", 0, 0, 0.3994], ["O", "6a", 0, 0, 0.1957], ["O", "6a", 0, 0, 0.4479], ["O", "18b", 0.064, 0.1873, 0.3828], ["O", "18b", 0.1197, 0.43, 0.2077], ["O", "18b", 0.1477, 0.4299, 0.4485], ["O", "18b", 0.1905, 0.4869, 0.2974]], "relaxed_in": "HSE06", "starting_structure": "a calculated one from the Open Quantum Materials Database"}, "values": {"bulk_modulus_in_HSE06_in_GPa": 31, "shear_modulus_in_HSE06_in_GPa": 15, "Young's_modulus_in_HSE06_in_GPa": 40}, "notes_on_the_results": {"notes": ["Elastic constants in GPa (atoms relaxed under strains of about 1%, x along a and y in the plane of a and b): C₁₁ = 53.4, C₁₂ = 21.6, C₁₃ = 17.9, C₃₃ = 53.7, C₄₄ = 13.7, C₁₄ = −1.3.", "A polycrystal, by Hill's mean: bulk modulus 30.6 GPa, shear modulus 15.4 GPa, Young's modulus 39.6 GPa, Poisson's ratio 0.28.", "Held at the hybrid's lattice and not its own, and with its atoms relaxed, r²SCAN gives a bulk modulus of 29.0 GPa and a shear modulus of 14.9 GPa."]}, "run_times": {"this_calculation": ["r²SCAN relaxation in a fixed cell for the elastic constants, 5 runs (64 atoms, 36 k-points): from 43 s to 1.9 min (both of those: 6 steps) on 16 vCPUs, summing to 5.5 min.", "HSE06 relaxation in a fixed cell for the elastic constants, 4 runs (64 atoms, 4 k-points): from 33 s to 42 s (both of those: 4 steps) on 16 vCPUs (Intel Xeon), summing to 2.5 min.", "r²SCAN single point for the elastic constants, 4 runs (64 atoms, 4 k-points): 10 s each on 4 vCPUs (AMD EPYC), summing to 40 s.", "r²SCAN single point for the elastic constants, 4 runs (64 atoms, 36 k-points): 12 to 30 s each on 16 vCPUs, summing to 90 s.", "Together these used 2.6 vCPU-hours."]}}